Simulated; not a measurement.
{"material": "amorphous Mg₀.₅P₀.₅O₁.₀₇N₀.₄₆ on GaN", "family": "amorphous insulators on GaN and silicon carbide", "design": {"channel": "GaN", "host": "P", "guest": "Mg", "share": 0.5, "nitrogen": 0.3}, "what": "one periodic stack of amorphous Mg₀.₅P₀.₅O₁.₀₇N₀.₄₆ and GaN(0001), with two interfaces", "formula": "Ga120Mg26H18N146O61P26", "method": "Quenched from the melt with the learned potential PET-MAD, and partly relaxed in r²SCAN with the channel's inner planes held. The barriers use this stack's line-up, HSE06 edges for the channel, and dielectric-dependent PBE0 edges for the vibrating glass. The channel is two mirrored halves, whose backs are capped with hydrogen and face each other across a gap.", "check_against_measurements": {"summary": "Barriers for holes were compared with 18 photoemission values from three groups, mostly of simple oxides on GaN. A change of insulator within one group's values was 0.63 eV off, against 1.03 eV for predicting no change, but among the metal oxides alone it was hardly better than predicting no change. Barriers for electrons failed the same check (1.6 eV off, no better than no change), and oxynitrides, the interface's own dipole and the other properties are unchecked.", "properties": {"barrier for holes": {"bar": "missed, with an error in a change of 0.63 eV, where 0.5 was allowed and predicting no change gives 1.03", "least_change_taken_as_resolved": "0.65 eV"}}, "failed": {"barrier for electrons": "an error in a change of 1.63 eV, against a bar of 0.50 and 1.60 for predicting no change"}}, "known_limit": "Against 12 measured cases on GaN and SiC, ten of this method's conduction edges were within about 0.8 eV, as often high as low. MgO's was about 3 eV too low, and that of an oxide of Al and Ti 1.5 eV too high. So a change in the barrier for electrons between insulators was no better than predicting none.", "caveats": ["By our own rule, a cell is partly crystallised if its cations' strongest Bragg peak is over half a perfect crystal's. Glassy ones have 0.15 to 0.4 of it, and some lie between.", "The hybrid's gaps of these glasses can miss those of real films by about 2 eV either way. Silica's is 9.9 eV against a measured 8.9 (Afanas'ev and Stesmans, 2000), and MgO's barriers on GaN are 2.3 eV for holes and 0.1 for electrons, against a measured 1.2 and 2.8 (Supardan and colleagues, 2019)."], "why_null": "On GaN, this method put the conduction edge about 3 eV too low for MgO, and 1.5 eV too high for an oxide of Al and Ti, so it gives no barrier for electrons for insulators like those.", "against_photoemission": "This very pair wasn't compared. In the check's MgO on GaN, the insulator's conduction edge over the channel's valence edge is 2.91 eV below one group's measured value, and the barrier for holes is 1.12 eV above one group's measured value. Nitrogen moves the valence edge, and this design may miss by another amount.", "quench_ps": 13.8, "partly_crystallised": false, "strongest_bragg_peak_of_the_cations": 0.293, "barriers_ev": {"electrons": null, "holes": 0.347}, "r2scan_gap_at_one_k_point_ev": 0.789, "largest_force_left_ev_angstrom": 0.102, "structure_from_learned_potential": {"lattice_angstrom": [[9.567, 5.524, 0.0], [-9.567, 5.524, 0.0], [0.0, 0.0, 47.938]], "sites_fractional": [["Ga", 0.0087, 0.501, 0.5875], ["Ga", 0.1654, 0.8337, 0.5873], ["Ga", 0.9975, 0.0044, 0.585], ["Ga", 0.1713, 0.337, 0.5814], ["Ga", 0.3362, 0.6683, 0.5807], ["Ga", 0.3291, 0.1599, 0.5867], ["Ga", 0.5009, 0.5001, 0.5829], ["Ga", 0.666, 0.8341, 0.5832], ["Ga", 0.4945, 0.9934, 0.5832], ["Ga", 0.657, 0.3311, 0.5877], ["Ga", 0.8342, 0.6676, 0.5883], ["Ga", 0.8316, 0.1778, 0.5856], ["N", 0.1656, 0.6676, 0.5719], ["N", 0.3309, 0.9969, 0.5716], ["N", 0.1673, 0.168, 0.5716], ["N", 0.3371, 0.5016, 0.5694], ["N", 0.5016, 0.8338, 0.5693], ["N", 0.4956, 0.3291, 0.572], ["N", 0.6696, 0.6683, 0.5719], ["N", 0.8304, 0.0065, 0.5724], ["N", 0.6589, 0.1672, 0.573], ["N", 0.8338, 0.4953, 0.5759], ["N", 0.9981, 0.8351, 0.5726], ["N", 0.0037, 0.3376, 0.5715], ["Ga", 0.1654, 0.6672, 0.5311], ["Ga", 0.3322, 0.9993, 0.5312], ["Ga", 0.1671, 0.1661, 0.5309], ["Ga", 0.3343, 0.5001, 0.5294], ["Ga", 0.5007, 0.8339, 0.5295], ["Ga", 0.4992, 0.3316, 0.5312], ["Ga", 0.6681, 0.6672, 0.5311], ["Ga", 0.8335, 0.0013, 0.5313], ["Ga", 0.6654, 0.1671, 0.5315], ["Ga", 0.8334, 0.4995, 0.5326], ["Ga", 0.9998, 0.8333, 0.532], ["Ga", 0.0001, 0.3343, 0.5307], ["N", 0.0, 0.5, 0.5178], ["N", 0.1667, 0.8333, 0.5178], ["N", 0.0, 0.0, 0.5178], ["N", 0.1667, 0.3333, 0.5178], ["N", 0.3333, 0.6667, 0.5178], ["N", 0.3333, 0.1667, 0.5178], ["N", 0.5, 0.5, 0.5178], ["N", 0.6667, 0.8333, 0.5178], ["N", 0.5, 0.0, 0.5178], ["N", 0.6667, 0.3333, 0.5178], ["N", 0.8333, 0.6667, 0.5178], ["N", 0.8333, 0.1667, 0.5178], ["Ga", 0.0, 0.5, 0.4769], ["Ga", 0.1667, 0.8333, 0.4769], ["Ga", 0.0, 0.0, 0.4769], ["Ga", 0.1667, 0.3333, 0.4769], ["Ga", 0.3333, 0.6667, 0.4769], ["Ga", 0.3333, 0.1667, 0.4769], ["Ga", 0.5, 0.5, 0.4769], ["Ga", 0.6667, 0.8333, 0.4769], ["Ga", 0.5, 0.0, 0.4769], ["Ga", 0.6667, 0.3333, 0.4769], ["Ga", 0.8333, 0.6667, 0.4769], ["Ga", 0.8333, 0.1667, 0.4769], ["N", 0.1667, 0.6667, 0.4636], ["N", 0.3333, 1.0, 0.4636], ["N", 0.1667, 0.1667, 0.4636], ["N", 0.3333, 0.5, 0.4636], ["N", 0.5, 0.8333, 0.4636], ["N", 0.5, 0.3333, 0.4636], ["N", 0.6667, 0.6667, 0.4636], ["N", 0.8333, 1.0, 0.4636], ["N", 0.6667, 0.1667, 0.4636], ["N", 0.8333, 0.5, 0.4636], ["N", 0.0, 0.8333, 0.4636], ["N", 1.0, 0.3333, 0.4636], ["Ga", 0.1667, 0.6667, 0.4228], ["Ga", 0.3333, 1.0, 0.4228], ["Ga", 0.1667, 0.1667, 0.4228], ["Ga", 0.3333, 0.5, 0.4228], ["Ga", 0.5, 0.8333, 0.4228], ["Ga", 0.5, 0.3333, 0.4228], ["Ga", 0.6667, 0.6667, 0.4228], ["Ga", 0.8333, 1.0, 0.4228], ["Ga", 0.6667, 0.1667, 0.4228], ["Ga", 0.8333, 0.5, 0.4228], ["Ga", 0.0, 0.8333, 0.4228], ["Ga", 1.0, 0.3333, 0.4228], ["N", 0.0, 0.5, 0.4094], ["N", 0.1667, 0.8333, 0.4094], ["N", 0.0, 0.0, 0.4094], ["N", 0.1667, 0.3333, 0.4094], ["N", 0.3333, 0.6667, 0.4094], ["N", 0.3333, 0.1667, 0.4094], ["N", 0.5, 0.5, 0.4094], ["N", 0.6667, 0.8333, 0.4094], ["N", 0.5, 0.0, 0.4094], ["N", 0.6667, 0.3333, 0.4094], ["N", 0.8333, 0.6667, 0.4094], ["N", 0.8333, 0.1667, 0.4094], ["Ga", 0.0, 0.5, 0.3686], ["Ga", 0.1667, 0.8333, 0.3686], ["Ga", 0.0, 0.0, 0.3686], ["Ga", 0.1667, 0.3333, 0.3686], ["Ga", 0.3333, 0.6667, 0.3686], ["Ga", 0.3333, 0.1667, 0.3686], ["Ga", 0.5, 0.5, 0.3686], ["Ga", 0.6667, 0.8333, 0.3686], ["Ga", 0.5, 0.0, 0.3686], ["Ga", 0.6667, 0.3333, 0.3686], ["Ga", 0.8333, 0.6667, 0.3686], ["Ga", 0.8333, 0.1667, 0.3686], ["N", 0.1667, 0.6667, 0.3552], ["N", 0.3333, 1.0, 0.3552], ["N", 0.1667, 0.1667, 0.3552], ["N", 0.3333, 0.5, 0.3552], ["N", 0.5, 0.8333, 0.3552], ["N", 0.5, 0.3333, 0.3552], ["N", 0.6667, 0.6667, 0.3552], ["N", 0.8333, 1.0, 0.3552], ["N", 0.6667, 0.1667, 0.3552], ["N", 0.8333, 0.5, 0.3552], ["N", 0.0, 0.8333, 0.3552], ["N", 1.0, 0.3333, 0.3552], ["H", 0.3333, 1.0, 0.3339], ["H", 0.1667, 0.1667, 0.3339], ["H", 0.3333, 0.5, 0.3339], ["H", 0.5, 0.8333, 0.3339], ["H", 0.6667, 0.6667, 0.3339], ["H", 0.6667, 0.1667, 0.3339], ["H", 0.8333, 0.5, 0.3339], ["H", 0.0, 0.8333, 0.3339], ["H", 1.0, 0.3333, 0.3339], ["Ga", 0.0023, 0.4988, 0.9978], ["Ga", 0.1665, 0.8382, 0.002], ["Ga", 0.9965, 0.0056, 0.9999], ["Ga", 0.1742, 0.3343, 1.0], ["Ga", 0.3358, 0.6696, 0.0013], ["Ga", 0.3376, 0.1658, 0.0042], ["Ga", 0.5031, 0.4963, 0.0017], ["Ga", 0.6664, 0.8324, 0.0027], ["Ga", 0.496, 0.9966, 0.9995], ["Ga", 0.6726, 0.3337, 0.999], ["Ga", 0.8313, 0.6607, 0.9991], ["Ga", 0.8345, 0.1698, 0.0021], ["N", 0.167, 0.6694, 0.0121], ["N", 0.3339, 0.9976, 0.0152], ["N", 0.1665, 0.1646, 0.0135], ["N", 0.3377, 0.5031, 0.013], ["N", 0.5003, 0.8353, 0.0141], ["N", 0.5063, 0.3329, 0.0148], ["N", 0.667, 0.6648, 0.0134], ["N", 0.8323, 0.0011, 0.014], ["N", 0.6609, 0.1625, 0.0132], ["N", 0.8361, 0.4996, 0.0136], ["N", 0.9965, 0.8357, 0.012], ["N", 0.0082, 0.3337, 0.0137], ["Ga", 0.1655, 0.6659, 0.0538], ["Ga", 0.334, 0.9994, 0.0553], ["Ga", 0.1657, 0.1664, 0.0546], ["Ga", 0.3337, 0.5002, 0.0543], ["Ga", 0.4999, 0.8343, 0.0547], ["Ga", 0.5023, 0.3338, 0.055], ["Ga", 0.6671, 0.6659, 0.0544], ["Ga", 0.8337, 0.0008, 0.0547], ["Ga", 0.6652, 0.1664, 0.054], ["Ga", 0.8338, 0.4996, 0.0538], ["Ga", 0.9987, 0.8334, 0.0538], ["Ga", 0.0016, 0.3342, 0.0541], ["N", 0.0, 0.5, 0.0675], ["N", 0.1667, 0.8333, 0.0675], ["N", 0.0, 0.0, 0.0675], ["N", 0.1667, 0.3333, 0.0675], ["N", 0.3333, 0.6667, 0.0675], ["N", 0.3333, 0.1667, 0.0675], ["N", 0.5, 0.5, 0.0675], ["N", 0.6667, 0.8333, 0.0675], ["N", 0.5, 0.0, 0.0675], ["N", 0.6667, 0.3333, 0.0675], ["N", 0.8333, 0.6667, 0.0675], ["N", 0.8333, 0.1667, 0.0675], ["Ga", 0.0, 0.5, 0.1084], ["Ga", 0.1667, 0.8333, 0.1084], ["Ga", 0.0, 0.0, 0.1084], ["Ga", 0.1667, 0.3333, 0.1084], ["Ga", 0.3333, 0.6667, 0.1084], ["Ga", 0.3333, 0.1667, 0.1084], ["Ga", 0.5, 0.5, 0.1084], ["Ga", 0.6667, 0.8333, 0.1084], ["Ga", 0.5, 0.0, 0.1084], ["Ga", 0.6667, 0.3333, 0.1084], ["Ga", 0.8333, 0.6667, 0.1084], ["Ga", 0.8333, 0.1667, 0.1084], ["N", 0.1667, 0.6667, 0.1217], ["N", 0.3333, 1.0, 0.1217], ["N", 0.1667, 0.1667, 0.1217], ["N", 0.3333, 0.5, 0.1217], ["N", 0.5, 0.8333, 0.1217], ["N", 0.5, 0.3333, 0.1217], ["N", 0.6667, 0.6667, 0.1217], ["N", 0.8333, 1.0, 0.1217], ["N", 0.6667, 0.1667, 0.1217], ["N", 0.8333, 0.5, 0.1217], ["N", 0.0, 0.8333, 0.1217], ["N", 1.0, 0.3333, 0.1217], ["Ga", 0.1667, 0.6667, 0.1625], ["Ga", 0.3333, 1.0, 0.1625], ["Ga", 0.1667, 0.1667, 0.1625], ["Ga", 0.3333, 0.5, 0.1625], ["Ga", 0.5, 0.8333, 0.1625], ["Ga", 0.5, 0.3333, 0.1625], ["Ga", 0.6667, 0.6667, 0.1625], ["Ga", 0.8333, 1.0, 0.1625], ["Ga", 0.6667, 0.1667, 0.1625], ["Ga", 0.8333, 0.5, 0.1625], ["Ga", 0.0, 0.8333, 0.1625], ["Ga", 1.0, 0.3333, 0.1625], ["N", 0.0, 0.5, 0.1759], ["N", 0.1667, 0.8333, 0.1759], ["N", 0.0, 0.0, 0.1759], ["N", 0.1667, 0.3333, 0.1759], ["N", 0.3333, 0.6667, 0.1759], ["N", 0.3333, 0.1667, 0.1759], ["N", 0.5, 0.5, 0.1759], ["N", 0.6667, 0.8333, 0.1759], ["N", 0.5, 0.0, 0.1759], ["N", 0.6667, 0.3333, 0.1759], ["N", 0.8333, 0.6667, 0.1759], ["N", 0.8333, 0.1667, 0.1759], ["Ga", 0.0, 0.5, 0.2167], ["Ga", 0.1667, 0.8333, 0.2167], ["Ga", 0.0, 0.0, 0.2167], ["Ga", 0.1667, 0.3333, 0.2167], ["Ga", 0.3333, 0.6667, 0.2167], ["Ga", 0.3333, 0.1667, 0.2167], ["Ga", 0.5, 0.5, 0.2167], ["Ga", 0.6667, 0.8333, 0.2167], ["Ga", 0.5, 0.0, 0.2167], ["Ga", 0.6667, 0.3333, 0.2167], ["Ga", 0.8333, 0.6667, 0.2167], ["Ga", 0.8333, 0.1667, 0.2167], ["N", 0.1667, 0.6667, 0.2301], ["N", 0.3333, 1.0, 0.2301], ["N", 0.1667, 0.1667, 0.2301], ["N", 0.3333, 0.5, 0.2301], ["N", 0.5, 0.8333, 0.2301], ["N", 0.5, 0.3333, 0.2301], ["N", 0.6667, 0.6667, 0.2301], ["N", 0.8333, 1.0, 0.2301], ["N", 0.6667, 0.1667, 0.2301], ["N", 0.8333, 0.5, 0.2301], ["N", 0.0, 0.8333, 0.2301], ["N", 1.0, 0.3333, 0.2301], ["H", 0.3333, 1.0, 0.2513], ["H", 0.1667, 0.1667, 0.2513], ["H", 0.3333, 0.5, 0.2513], ["H", 0.5, 0.8333, 0.2513], ["H", 0.6667, 0.6667, 0.2513], ["H", 0.6667, 0.1667, 0.2513], ["H", 0.8333, 0.5, 0.2513], ["H", 0.0, 0.8333, 0.2513], ["H", 1.0, 0.3333, 0.2513], ["N", 0.4226, 0.957, 0.9591], ["P", 0.9002, 0.4331, 0.7766], ["Mg", 0.6396, 0.3924, 0.7591], ["Mg", 0.0147, 0.8721, 0.6381], ["O", 0.7037, 0.4537, 0.9012], ["Mg", 0.1496, 0.6931, 0.8894], ["P", 0.0572, 0.8083, 0.6913], ["O", 0.9311, 0.3543, 0.8003], ["O", 0.0311, 0.5653, 0.7683], ["P", 0.5626, 0.9736, 0.6773], ["P", 0.4845, 0.8093, 0.6332], ["P", 0.7817, 0.7848, 0.8419], ["O", 0.5046, 0.3375, 0.8679], ["Mg", 0.0579, 0.5459, 0.6707], ["N", 0.8713, 0.1922, 0.8729], ["P", 0.5403, 0.4117, 0.6442], ["Mg", 0.4949, 0.509, 0.8576], ["O", 0.5149, 0.7206, 0.7599], ["O", 0.8236, 0.19, 0.9648], ["O", 0.3954, 0.8546, 0.7926], ["O", 0.3581, 0.6918, 0.9622], ["O", 0.8738, 0.4941, 0.6531], ["O", 0.2659, 0.7661, 0.9219], ["N", 0.8457, 0.6904, 0.6264], ["N", 0.2373, 0.1878, 0.7547], ["O", 0.6405, 0.6946, 0.9234], ["P", 0.8515, 0.3337, 0.9514], ["P", 0.8227, 0.6042, 0.6539], ["O", 0.5374, 0.0151, 0.7561], ["N", 0.4556, 0.2593, 0.7903], ["Mg", 0.6788, 0.5366, 0.9356], ["P", 0.3693, 0.3128, 0.9503], ["O", 0.8509, 0.7031, 0.8331], ["O", 0.9576, 0.9374, 0.7808], ["O", 0.6, 0.3195, 0.6296], ["O", 0.9952, 0.0275, 0.6232], ["N", 0.9917, 0.467, 0.9601], ["Mg", 1.0, 0.1285, 0.8553], ["P", 0.0361, 0.2039, 0.6972], ["O", 0.1512, 0.0741, 0.8717], ["O", 0.3158, 0.7995, 0.7414], ["O", 0.24, 0.5147, 0.6653], ["O", 0.1306, 0.9468, 0.6743], ["O", 0.4575, 0.9288, 0.6216], ["O", 0.3142, 0.4679, 0.8729], ["N", 0.8376, 0.2934, 0.9186], ["Mg", 0.2185, 0.3748, 0.918], ["O", 0.3074, 0.0286, 0.9184], ["O", 0.4041, 0.3384, 0.662], ["N", 0.0329, 0.1928, 0.6659], ["N", 0.181, 0.2999, 0.7121], ["O", 0.513, 0.4907, 0.621], ["Mg", 0.8797, 0.3139, 0.8405], ["O", 0.6539, 0.7036, 0.8599], ["N", 0.2983, 0.0011, 0.7658], ["O", 0.7838, 0.0243, 0.7792], ["O", 0.6503, 0.8369, 0.965], ["Mg", 0.6971, 0.6009, 0.7039], ["P", 0.834, 0.4004, 0.7189], ["O", 0.5826, 0.1886, 0.8883], ["N", 0.3596, 0.1682, 0.9646], ["O", 0.3025, 0.1307, 0.624], ["O", 0.2458, 0.3324, 0.963], ["O", 0.7464, 0.3802, 0.8537], ["O", 0.145, 0.7357, 0.6876], ["N", 0.9914, 0.9366, 0.9133], ["P", 0.3709, 0.171, 0.7629], ["O", 0.2209, 0.6306, 0.8594], ["N", 0.8146, 0.3243, 0.7508], ["O", 0.0542, 0.8296, 0.7233], ["O", 0.2182, 0.3808, 0.6209], ["P", 0.3175, 0.0195, 0.9492], ["P", 0.2317, 0.5175, 0.6335], ["P", 0.186, 0.4822, 0.8658], ["P", 0.939, 0.0387, 0.9274], ["O", 0.6988, 0.0711, 0.6622], ["N", 0.2996, 0.4717, 0.7532], ["Mg", 0.3522, 0.1791, 0.8905], ["P", 0.4559, 0.4033, 0.7969], ["P", 0.9522, 0.2822, 0.8999], ["N", 0.8961, 0.7146, 0.6805], ["O", 0.0703, 0.8117, 0.8801], ["N", 0.7575, 0.8748, 0.8188], ["N", 0.7734, 0.9757, 0.9208], ["Mg", 0.9836, 0.8301, 0.9472], ["O", 0.967, 0.0095, 0.9591], ["O", 0.5589, 0.4794, 0.8214], ["O", 0.7267, 0.2782, 0.6998], ["N", 0.5371, 0.5015, 0.7695], ["O", 0.9807, 0.1223, 0.8149], ["N", 0.0925, 0.4386, 0.8948], ["O", 0.6307, 0.8433, 0.6219], ["Mg", 0.1182, 0.3337, 0.8011], ["O", 0.3169, 0.3862, 0.8071], ["O", 0.8304, 0.6654, 0.9611], ["Mg", 0.102, 0.9653, 0.7543], ["P", 0.2027, 0.3108, 0.7462], ["O", 0.0636, 0.2675, 0.7619], ["Mg", 0.5824, 0.871, 0.7873], ["O", 0.91, 0.9103, 0.8621], ["Mg", 0.3143, 0.984, 0.6465], ["O", 0.4832, 0.2274, 0.7388], ["O", 0.1607, 0.8345, 0.6249], ["Mg", 0.4743, 0.7736, 0.722], ["N", 0.3642, 0.6582, 0.6207], ["Mg", 0.8632, 0.0827, 0.6415], ["Mg", 0.5597, 0.1233, 0.72], ["O", 0.5064, 0.4428, 0.9634], ["Mg", 0.3571, 0.4502, 0.6897], ["O", 0.0992, 0.3779, 0.8422], ["Mg", 0.7466, 0.2779, 0.6532], ["O", 0.9116, 0.1177, 0.7156], ["P", 0.3834, 0.8087, 0.942], ["N", 0.0236, 0.1973, 0.9167], ["N", 0.3656, 0.3188, 0.9186], ["O", 0.7895, 0.465, 0.7893], ["P", 0.4677, 0.5675, 0.7493], ["O", 0.5175, 0.8411, 0.9235], ["O", 0.0958, 0.5184, 0.6259], ["P", 0.6544, 0.829, 0.9333], ["N", 0.4818, 0.8143, 0.6662], ["P", 0.3836, 0.9159, 0.765], ["P", 0.0378, 0.9281, 0.8822], ["P", 0.8772, 0.9882, 0.7979], ["Mg", 0.695, 0.1037, 0.9005], ["Mg", 0.1889, 0.1985, 0.6414], ["N", 0.6598, 0.516, 0.6651], ["O", 0.1726, 0.9034, 0.9629], ["O", 0.8369, 0.2252, 0.6219], ["Mg", 0.8649, 0.1701, 0.7508], ["N", 0.988, 0.475, 0.7091], ["O", 0.7132, 0.3408, 0.9602], ["O", 0.7612, 0.4911, 0.7259], ["N", 0.5109, 0.5907, 0.7166], ["P", 0.6394, 0.3416, 0.8788], ["Mg", 0.1141, 0.6569, 0.7318], ["O", 0.4688, 0.0423, 0.6776], ["O", 0.5942, 0.963, 0.7082], ["Mg", 0.7456, 0.5103, 0.8244]]}, "structure_after_r2scan": {"lattice_angstrom": [[9.567, 5.524, 0.0], [-9.567, 5.524, 0.0], [0.0, 0.0, 47.938]], "sites_fractional": [["Ga", 0.0082, 0.4998, 0.5879], ["Ga", 0.1655, 0.8334, 0.5873], ["Ga", 0.9973, 0.0035, 0.5852], ["Ga", 0.1715, 0.3365, 0.5819], ["Ga", 0.3361, 0.6675, 0.581], ["Ga", 0.3293, 0.1597, 0.5868], ["Ga", 0.5014, 0.4998, 0.5832], ["Ga", 0.6658, 0.8336, 0.5833], ["Ga", 0.4943, 0.9926, 0.5834], ["Ga", 0.6573, 0.3306, 0.5882], ["Ga", 0.8347, 0.667, 0.5882], ["Ga", 0.8315, 0.1771, 0.5859], ["N", 0.1658, 0.6666, 0.572], ["N", 0.3313, 0.997, 0.5715], ["N", 0.1672, 0.1677, 0.5717], ["N", 0.3374, 0.501, 0.5695], ["N", 0.5011, 0.833, 0.5692], ["N", 0.4963, 0.3292, 0.572], ["N", 0.6695, 0.6679, 0.5719], ["N", 0.8302, 0.0058, 0.5723], ["N", 0.6588, 0.1666, 0.573], ["N", 0.8339, 0.4944, 0.5756], ["N", 0.9983, 0.8349, 0.5724], ["N", 0.0041, 0.3369, 0.5716], ["Ga", 0.1653, 0.6671, 0.5314], ["Ga", 0.3323, 0.9994, 0.5314], ["Ga", 0.1671, 0.1661, 0.5311], ["Ga", 0.3343, 0.5, 0.5297], ["Ga", 0.5006, 0.8339, 0.5296], ["Ga", 0.4994, 0.3316, 0.5315], ["Ga", 0.668, 0.6672, 0.5313], ["Ga", 0.8335, 0.0013, 0.5315], ["Ga", 0.6653, 0.1672, 0.5318], ["Ga", 0.8334, 0.4991, 0.5329], ["Ga", 0.9998, 0.8334, 0.5321], ["Ga", 0.0003, 0.3344, 0.5311], ["N", 0.0, 0.5, 0.5178], ["N", 0.1667, 0.8333, 0.5178], ["N", 0.0, 0.0, 0.5178], ["N", 0.1667, 0.3333, 0.5178], ["N", 0.3333, 0.6667, 0.5178], ["N", 0.3333, 0.1667, 0.5178], ["N", 0.5, 0.5, 0.5178], ["N", 0.6667, 0.8333, 0.5178], ["N", 0.5, 0.0, 0.5178], ["N", 0.6667, 0.3333, 0.5178], ["N", 0.8333, 0.6667, 0.5178], ["N", 0.8333, 0.1667, 0.5178], ["Ga", 0.0, 0.5, 0.4769], ["Ga", 0.1667, 0.8333, 0.4769], ["Ga", 0.0, 0.0, 0.4769], ["Ga", 0.1667, 0.3333, 0.4769], ["Ga", 0.3333, 0.6667, 0.4769], ["Ga", 0.3333, 0.1667, 0.4769], ["Ga", 0.5, 0.5, 0.4769], ["Ga", 0.6667, 0.8333, 0.4769], ["Ga", 0.5, 0.0, 0.4769], ["Ga", 0.6667, 0.3333, 0.4769], ["Ga", 0.8333, 0.6667, 0.4769], ["Ga", 0.8333, 0.1667, 0.4769], ["N", 0.1667, 0.6667, 0.4636], ["N", 0.3333, 1.0, 0.4636], ["N", 0.1667, 0.1667, 0.4636], ["N", 0.3333, 0.5, 0.4636], ["N", 0.5, 0.8333, 0.4636], ["N", 0.5, 0.3333, 0.4636], ["N", 0.6667, 0.6667, 0.4636], ["N", 0.8333, 1.0, 0.4636], ["N", 0.6667, 0.1667, 0.4636], ["N", 0.8333, 0.5, 0.4636], ["N", 0.0, 0.8333, 0.4636], ["N", 1.0, 0.3333, 0.4636], ["Ga", 0.1667, 0.6667, 0.4228], ["Ga", 0.3333, 1.0, 0.4228], ["Ga", 0.1667, 0.1667, 0.4228], ["Ga", 0.3333, 0.5, 0.4228], ["Ga", 0.5, 0.8333, 0.4228], ["Ga", 0.5, 0.3333, 0.4228], ["Ga", 0.6667, 0.6667, 0.4228], ["Ga", 0.8333, 1.0, 0.4228], ["Ga", 0.6667, 0.1667, 0.4228], ["Ga", 0.8333, 0.5, 0.4228], ["Ga", 0.0, 0.8333, 0.4228], ["Ga", 1.0, 0.3333, 0.4228], ["N", 0.0, 0.5, 0.4094], ["N", 0.1667, 0.8333, 0.4094], ["N", 0.0, 0.0, 0.4094], ["N", 0.1667, 0.3333, 0.4094], ["N", 0.3333, 0.6667, 0.4094], ["N", 0.3333, 0.1667, 0.4094], ["N", 0.5, 0.5, 0.4094], ["N", 0.6667, 0.8333, 0.4094], ["N", 0.5, 0.0, 0.4094], ["N", 0.6667, 0.3333, 0.4094], ["N", 0.8333, 0.6667, 0.4094], ["N", 0.8333, 0.1667, 0.4094], ["Ga", 0.0, 0.5, 0.3686], ["Ga", 0.1667, 0.8333, 0.3686], ["Ga", 0.0, 0.0, 0.3686], ["Ga", 0.1667, 0.3333, 0.3686], ["Ga", 0.3333, 0.6667, 0.3686], ["Ga", 0.3333, 0.1667, 0.3686], ["Ga", 0.5, 0.5, 0.3686], ["Ga", 0.6667, 0.8333, 0.3686], ["Ga", 0.5, 0.0, 0.3686], ["Ga", 0.6667, 0.3333, 0.3686], ["Ga", 0.8333, 0.6667, 0.3686], ["Ga", 0.8333, 0.1667, 0.3686], ["N", 0.1667, 0.6667, 0.3552], ["N", 0.3333, 1.0, 0.3552], ["N", 0.1667, 0.1667, 0.3552], ["N", 0.3333, 0.5, 0.3552], ["N", 0.5, 0.8333, 0.3552], ["N", 0.5, 0.3333, 0.3552], ["N", 0.6667, 0.6667, 0.3552], ["N", 0.8333, 1.0, 0.3552], ["N", 0.6667, 0.1667, 0.3552], ["N", 0.8333, 0.5, 0.3552], ["N", 0.0, 0.8333, 0.3552], ["N", 1.0, 0.3333, 0.3552], ["H", 0.3333, 1.0, 0.3339], ["H", 0.1667, 0.1667, 0.3339], ["H", 0.3333, 0.5, 0.3339], ["H", 0.5, 0.8333, 0.3339], ["H", 0.6667, 0.6667, 0.3339], ["H", 0.6667, 0.1667, 0.3339], ["H", 0.8333, 0.5, 0.3339], ["H", 0.0, 0.8333, 0.3339], ["H", 1.0, 0.3333, 0.3339], ["Ga", 0.0013, 0.4981, 0.9972], ["Ga", 0.1664, 0.8387, 0.0016], ["Ga", 0.9963, 0.0054, 0.9993], ["Ga", 0.1737, 0.3336, 0.9994], ["Ga", 0.3352, 0.6693, 0.0008], ["Ga", 0.3373, 0.1657, 0.0038], ["Ga", 0.5029, 0.4965, 0.0014], ["Ga", 0.6662, 0.8327, 0.0025], ["Ga", 0.4955, 0.9959, 0.9989], ["Ga", 0.6721, 0.3332, 0.9987], ["Ga", 0.8312, 0.6608, 0.9986], ["Ga", 0.8342, 0.1696, 0.0019], ["N", 0.1665, 0.6693, 0.012], ["N", 0.334, 0.9978, 0.015], ["N", 0.1662, 0.1643, 0.0135], ["N", 0.3373, 0.503, 0.0129], ["N", 0.4997, 0.835, 0.014], ["N", 0.506, 0.333, 0.0147], ["N", 0.6668, 0.665, 0.0133], ["N", 0.8323, 0.001, 0.0139], ["N", 0.6605, 0.1621, 0.0132], ["N", 0.8354, 0.4995, 0.0135], ["N", 0.9965, 0.8358, 0.012], ["N", 0.0084, 0.3336, 0.0137], ["Ga", 0.1655, 0.666, 0.0536], ["Ga", 0.3341, 0.9994, 0.0551], ["Ga", 0.1656, 0.1664, 0.0543], ["Ga", 0.3336, 0.5002, 0.0541], ["Ga", 0.4997, 0.8344, 0.0544], ["Ga", 0.5023, 0.3338, 0.0548], ["Ga", 0.6672, 0.666, 0.0542], ["Ga", 0.8338, 0.0008, 0.0545], ["Ga", 0.6648, 0.1662, 0.0539], ["Ga", 0.8336, 0.4997, 0.0536], ["Ga", 0.9986, 0.8335, 0.0536], ["Ga", 0.0018, 0.3342, 0.0539], ["N", 0.0, 0.5, 0.0675], ["N", 0.1667, 0.8333, 0.0675], ["N", 0.0, 0.0, 0.0675], ["N", 0.1667, 0.3333, 0.0675], ["N", 0.3333, 0.6667, 0.0675], ["N", 0.3333, 0.1667, 0.0675], ["N", 0.5, 0.5, 0.0675], ["N", 0.6667, 0.8333, 0.0675], ["N", 0.5, 0.0, 0.0675], ["N", 0.6667, 0.3333, 0.0675], ["N", 0.8333, 0.6667, 0.0675], ["N", 0.8333, 0.1667, 0.0675], ["Ga", 0.0, 0.5, 0.1084], ["Ga", 0.1667, 0.8333, 0.1084], ["Ga", 0.0, 0.0, 0.1084], ["Ga", 0.1667, 0.3333, 0.1084], ["Ga", 0.3333, 0.6667, 0.1084], ["Ga", 0.3333, 0.1667, 0.1084], ["Ga", 0.5, 0.5, 0.1084], ["Ga", 0.6667, 0.8333, 0.1084], ["Ga", 0.5, 0.0, 0.1084], ["Ga", 0.6667, 0.3333, 0.1084], ["Ga", 0.8333, 0.6667, 0.1084], ["Ga", 0.8333, 0.1667, 0.1084], ["N", 0.1667, 0.6667, 0.1217], ["N", 0.3333, 1.0, 0.1217], ["N", 0.1667, 0.1667, 0.1217], ["N", 0.3333, 0.5, 0.1217], ["N", 0.5, 0.8333, 0.1217], ["N", 0.5, 0.3333, 0.1217], ["N", 0.6667, 0.6667, 0.1217], ["N", 0.8333, 1.0, 0.1217], ["N", 0.6667, 0.1667, 0.1217], ["N", 0.8333, 0.5, 0.1217], ["N", 0.0, 0.8333, 0.1217], ["N", 1.0, 0.3333, 0.1217], ["Ga", 0.1667, 0.6667, 0.1625], ["Ga", 0.3333, 1.0, 0.1625], ["Ga", 0.1667, 0.1667, 0.1625], ["Ga", 0.3333, 0.5, 0.1625], ["Ga", 0.5, 0.8333, 0.1625], ["Ga", 0.5, 0.3333, 0.1625], ["Ga", 0.6667, 0.6667, 0.1625], ["Ga", 0.8333, 1.0, 0.1625], ["Ga", 0.6667, 0.1667, 0.1625], ["Ga", 0.8333, 0.5, 0.1625], ["Ga", 0.0, 0.8333, 0.1625], ["Ga", 1.0, 0.3333, 0.1625], ["N", 0.0, 0.5, 0.1759], ["N", 0.1667, 0.8333, 0.1759], ["N", 0.0, 0.0, 0.1759], ["N", 0.1667, 0.3333, 0.1759], ["N", 0.3333, 0.6667, 0.1759], ["N", 0.3333, 0.1667, 0.1759], ["N", 0.5, 0.5, 0.1759], ["N", 0.6667, 0.8333, 0.1759], ["N", 0.5, 0.0, 0.1759], ["N", 0.6667, 0.3333, 0.1759], ["N", 0.8333, 0.6667, 0.1759], ["N", 0.8333, 0.1667, 0.1759], ["Ga", 0.0, 0.5, 0.2167], ["Ga", 0.1667, 0.8333, 0.2167], ["Ga", 0.0, 0.0, 0.2167], ["Ga", 0.1667, 0.3333, 0.2167], ["Ga", 0.3333, 0.6667, 0.2167], ["Ga", 0.3333, 0.1667, 0.2167], ["Ga", 0.5, 0.5, 0.2167], ["Ga", 0.6667, 0.8333, 0.2167], ["Ga", 0.5, 0.0, 0.2167], ["Ga", 0.6667, 0.3333, 0.2167], ["Ga", 0.8333, 0.6667, 0.2167], ["Ga", 0.8333, 0.1667, 0.2167], ["N", 0.1667, 0.6667, 0.2301], ["N", 0.3333, 1.0, 0.2301], ["N", 0.1667, 0.1667, 0.2301], ["N", 0.3333, 0.5, 0.2301], ["N", 0.5, 0.8333, 0.2301], ["N", 0.5, 0.3333, 0.2301], ["N", 0.6667, 0.6667, 0.2301], ["N", 0.8333, 1.0, 0.2301], ["N", 0.6667, 0.1667, 0.2301], ["N", 0.8333, 0.5, 0.2301], ["N", 0.0, 0.8333, 0.2301], ["N", 1.0, 0.3333, 0.2301], ["H", 0.3333, 1.0, 0.2513], ["H", 0.1667, 0.1667, 0.2513], ["H", 0.3333, 0.5, 0.2513], ["H", 0.5, 0.8333, 0.2513], ["H", 0.6667, 0.6667, 0.2513], ["H", 0.6667, 0.1667, 0.2513], ["H", 0.8333, 0.5, 0.2513], ["H", 0.0, 0.8333, 0.2513], ["H", 1.0, 0.3333, 0.2513], ["N", 0.4214, 0.9552, 0.9587], ["P", 0.902, 0.4319, 0.7773], ["Mg", 0.644, 0.3922, 0.7593], ["Mg", 0.0146, 0.8721, 0.6388], ["O", 0.7058, 0.4564, 0.9015], ["Mg", 0.1493, 0.6951, 0.8883], ["P", 0.0611, 0.8112, 0.6918], ["O", 0.9336, 0.354, 0.801], ["O", 0.032, 0.5638, 0.7687], ["P", 0.5639, 0.9734, 0.6774], ["P", 0.4853, 0.8096, 0.6332], ["P", 0.7816, 0.7857, 0.8424], ["O", 0.507, 0.3435, 0.8681], ["Mg", 0.06, 0.5462, 0.6714], ["N", 0.8699, 0.1901, 0.8732], ["P", 0.5429, 0.414, 0.6445], ["Mg", 0.4957, 0.514, 0.858], ["O", 0.5185, 0.7179, 0.7606], ["O", 0.8235, 0.1891, 0.9648], ["O", 0.3977, 0.852, 0.7939], ["O", 0.3548, 0.6896, 0.9619], ["O", 0.8759, 0.4941, 0.6535], ["O", 0.2656, 0.7651, 0.9212], ["N", 0.8493, 0.6885, 0.6261], ["N", 0.2422, 0.1865, 0.7551], ["O", 0.6387, 0.694, 0.9232], ["P", 0.8494, 0.3319, 0.9512], ["P", 0.8257, 0.6044, 0.654], ["O", 0.538, 0.0073, 0.7566], ["N", 0.4572, 0.2581, 0.7917], ["Mg", 0.6747, 0.5376, 0.935], ["P", 0.3696, 0.3128, 0.9502], ["O", 0.8489, 0.7019, 0.834], ["O", 0.958, 0.933, 0.7811], ["O", 0.6014, 0.3209, 0.6298], ["O", 0.9944, 0.0265, 0.6232], ["N", 0.9902, 0.4662, 0.9597], ["Mg", 0.0049, 0.1337, 0.855], ["P", 0.0403, 0.2023, 0.6973], ["O", 0.1531, 0.0772, 0.8721], ["O", 0.3151, 0.7957, 0.7427], ["O", 0.2415, 0.5152, 0.6656], ["O", 0.1352, 0.9481, 0.6742], ["O", 0.4571, 0.9277, 0.6212], ["O", 0.3144, 0.4702, 0.8739], ["N", 0.835, 0.2919, 0.9186], ["Mg", 0.22, 0.3736, 0.9164], ["O", 0.3064, 0.0273, 0.9182], ["O", 0.4063, 0.3414, 0.662], ["N", 0.0373, 0.197, 0.6658], ["N", 0.1853, 0.2947, 0.712], ["O", 0.5172, 0.4933, 0.6211], ["Mg", 0.8788, 0.3146, 0.841], ["O", 0.6546, 0.7083, 0.8608], ["N", 0.3014, 0.9995, 0.7669], ["O", 0.7874, 0.0224, 0.7788], ["O", 0.6458, 0.8334, 0.965], ["Mg", 0.7031, 0.6014, 0.7045], ["P", 0.8378, 0.3987, 0.7195], ["O", 0.5803, 0.1908, 0.8883], ["N", 0.36, 0.1677, 0.9643], ["O", 0.3042, 0.132, 0.6239], ["O", 0.2455, 0.3303, 0.963], ["O", 0.7468, 0.3822, 0.8541], ["O", 0.1468, 0.7363, 0.6884], ["N", 0.9897, 0.9367, 0.9131], ["P", 0.3746, 0.1695, 0.7642], ["O", 0.2136, 0.6244, 0.8585], ["N", 0.8172, 0.3221, 0.7515], ["O", 0.0553, 0.8351, 0.7233], ["O", 0.2195, 0.3812, 0.621], ["P", 0.3172, 0.0189, 0.949], ["P", 0.2326, 0.5174, 0.6339], ["P", 0.1834, 0.4787, 0.866], ["P", 0.9378, 0.0375, 0.9276], ["O", 0.6997, 0.0708, 0.662], ["N", 0.3033, 0.4722, 0.7516], ["Mg", 0.3558, 0.1795, 0.8901], ["P", 0.4562, 0.4026, 0.797], ["P", 0.95, 0.2796, 0.9003], ["N", 0.9003, 0.7179, 0.6801], ["O", 0.0704, 0.8139, 0.8798], ["N", 0.7567, 0.8729, 0.8186], ["N", 0.7721, 0.9752, 0.9213], ["Mg", 0.9845, 0.8278, 0.9461], ["O", 0.9665, 0.0067, 0.9592], ["O", 0.5571, 0.484, 0.8215], ["O", 0.7296, 0.2765, 0.7004], ["N", 0.537, 0.4957, 0.7691], ["O", 0.9818, 0.1199, 0.8148], ["N", 0.0897, 0.4356, 0.8949], ["O", 0.6305, 0.8428, 0.6215], ["Mg", 0.1168, 0.3297, 0.8013], ["O", 0.3157, 0.3856, 0.806], ["O", 0.8295, 0.6653, 0.9607], ["Mg", 0.1056, 0.9648, 0.7554], ["P", 0.2078, 0.3091, 0.7463], ["O", 0.0686, 0.2673, 0.7618], ["Mg", 0.5863, 0.8702, 0.7878], ["O", 0.9127, 0.9142, 0.8618], ["Mg", 0.3145, 0.9845, 0.6471], ["O", 0.4876, 0.2241, 0.7403], ["O", 0.162, 0.8381, 0.6246], ["Mg", 0.4797, 0.7769, 0.7238], ["N", 0.3647, 0.6579, 0.6207], ["Mg", 0.8669, 0.0873, 0.6421], ["Mg", 0.564, 0.1217, 0.7212], ["O", 0.506, 0.443, 0.9635], ["Mg", 0.3603, 0.4531, 0.6908], ["O", 0.0998, 0.3697, 0.8429], ["Mg", 0.7462, 0.2776, 0.6545], ["O", 0.9151, 0.1164, 0.7154], ["P", 0.3816, 0.8068, 0.9416], ["N", 0.0226, 0.197, 0.9173], ["N", 0.3693, 0.3208, 0.9185], ["O", 0.7911, 0.464, 0.7897], ["P", 0.4718, 0.5665, 0.7493], ["O", 0.5154, 0.8383, 0.9233], ["O", 0.097, 0.5181, 0.6259], ["P", 0.6531, 0.8283, 0.9334], ["N", 0.4833, 0.8146, 0.666], ["P", 0.3844, 0.9119, 0.7662], ["P", 0.0382, 0.9305, 0.882], ["P", 0.8788, 0.986, 0.7979], ["Mg", 0.692, 0.1033, 0.8998], ["Mg", 0.1957, 0.2021, 0.6427], ["N", 0.6631, 0.5182, 0.6652], ["O", 0.1723, 0.9035, 0.9628], ["O", 0.8378, 0.2273, 0.6219], ["Mg", 0.8709, 0.1698, 0.7509], ["N", 0.9915, 0.4721, 0.7094], ["O", 0.7113, 0.3386, 0.9602], ["O", 0.7665, 0.4909, 0.7261], ["N", 0.5194, 0.5947, 0.7167], ["P", 0.64, 0.345, 0.8791], ["Mg", 0.1168, 0.6519, 0.7325], ["O", 0.4705, 0.0421, 0.6773], ["O", 0.5958, 0.9628, 0.7081], ["Mg", 0.7424, 0.5097, 0.8243]]}, "definitions": "The barrier for holes is the channel's valence edge less the insulator's, and that for electrons is the insulator's conduction edge less the channel's. By our own rule, the glass's valence edge passes over one filled level for every 20 anions, which in oxides usually puts it 0.2 to 0.7 eV under the highest, and with nitrogen can put it further. Its conduction edge passes over up to as many empty levels that are spread over fewer than ten atoms.", "run_times": ["r²SCAN and HSE06 on the channel's crystal (4 atoms): 11 s on 16 vCPUs (Intel Xeon).", "melt, quench and vibrations of the glass with PET-MAD, 6 runs (121 atoms): 2,279 to 2,844 s each on 4 vCPUs (AMD EPYC).", "r²SCAN relaxation of the glass in the DFT code, 5 runs (121 atoms): 239 to 877 s each on 16 vCPUs (Intel Xeon).", "levels of the glass in the DFT code, once with HSE06 and twice with dielectric-dependent PBE0, 5 runs (121 atoms): 383 to 745 s each on 16 vCPUs (Intel Xeon).", "r²SCAN relaxation of the glass in the DFT code, with no result: 961 s on 16 vCPUs (Intel Xeon).", "melt and quench of the insulator on the channel with PET-MAD, 10 runs (307 atoms): 834 to 2,052 s each on 16 vCPUs (AMD EPYC, Intel Xeon).", "r²SCAN relaxation of the stack in the DFT code, 10 runs (397 atoms): 475 to 2,145 s each on 16 vCPUs (Intel Xeon)."]}